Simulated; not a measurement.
{"formula": "Rb2OsF6", "space_group": "P-3m1", "property": "Bader charges", "method": {"name": "r²SCAN, with Bader's analysis of the density", "program": "our DFT code", "known_error": "In our tests on over 100 crystals, our DFT code's and VASP's mean charges of an element differed by 0.01 e in the median, and by about 0.3 e at most, in perchlorates, where our DFT code's match a calculation with all the electrons."}, "notes": ["A Bader charge is not an oxidation state: in a salt it's usually smaller, and in an alloy it also counts how the atoms share the space.", "Our own script averages the atoms' charges, and gives any maximum of the density on a bond between two like atoms of a non-metal or metalloid to those atoms.", "The values leave out spin–orbit coupling.", "The remaining notes are on the crystal's structure and ground state.", "The magnetic orders were compared without spin–orbit coupling, which is strong on Os, and can change which is lowest.", "r²SCAN can choose the wrong magnetic order, or give one to a crystal that really has none."], "caution": "The crystal's structure or ground state is in some doubt; see the notes after the results.", "values": {"mean_charges_e": {"Rb": 0.93, "Os": 2.31, "F": -0.69}, "mean_basin_volumes_Å3": {"Rb": 24.0, "Os": 11.9, "F": 14.5}}, "structure": {"cell": {"a": 5.989, "c": 4.738}, "sites": [["Rb", "2d", "1/3", "2/3", 0.2915], ["Os", "1a", 0, 0, 0], ["F", "6i", 0.1582, 0.8418, 0.7767]], "relaxed_in": "r²SCAN", "starting_structure": "a calculated one, made by putting other elements into a structure from the Materials Project or the Crystallography Open Database and relaxing it with the learned potential PET-OMat"}, "ground_state": {"method": "r²SCAN", "program": "our DFT code", "energy_above_hull_meV_per_atom": 0, "magnetic_order": "antiferromagnetic"}, "notes_on_the_results": {"notes": ["The remaining notes are on the crystal's structure and ground state.", "In its magnetic order, a distortion strains the crystal by up to 2.1% and shifts atoms by up to 0.09 Å, which is averaged out in the structure that is given.", "Without a U, the gap in r²SCAN of a compound with moments on an open d shell can be several times too narrow.", "By the formula's charges, its Os has four 5d electrons, and in an octahedron spin–orbit coupling usually leaves such an ion with no moment (J = 0). So the real crystal may well have no moments on Os, and no order of them. In our tests K₂OsBr₆ and Ba₂YIrO₆ kept their moments even with the coupling, though both are really non-magnetic (Warzanowski et al., doi:10.1103/PhysRevB.108.125120, 2023; and Hammerath et al., arXiv:1707.06027, 2017)."]}, "run_times": {"this_property": ["Our DFT code, r²SCAN single point with Bader charges (18 atoms, 144 k-points, spin-polarised): 21 s on 16 vCPUs (AMD EPYC)."]}}